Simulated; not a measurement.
{"formula": "ScTi2SnC", "space_group": "P4/mmm", "property": "electric field gradients and quadrupole couplings", "method": {"name": "r²SCAN", "program": "dft", "known_error": "In our tests on 74 crystals, none a known magnet or with a U, 83 quadrupole couplings lay typically 10% from the measured ones, but small ones can be far off, and in four salts with nearly degenerate d orbitals Fe's Mössbauer splittings were mostly 1.6 to 3 times too large."}, "notes": ["The gradients are for atoms at rest. Vzz is the tensor's principal value of largest size. A coupling is the size of eQVzz/h, for the isotope's tabulated quadrupole moment Q (Stone, IAEA, INDC(NDS)-0833, 2021).", "Spin–orbit coupling is left out, which can move the gradients at and beside Sn. In our tests it moved some heavy elements' by next to nothing, and Bi's in Bi₂Se₃ by over half."], "caution": "Some of these results are doubtful; see the notes after them.", "structure": {"cell": {"a": 4.248, "c": 4.518}, "sites": [["Sc", "1a", 0, 0, 0], ["Ti", "2e", 0, 0.5, 0.5], ["Sn", "1c", 0.5, 0.5, 0], ["C", "1b", 0, 0, 0.5]], "relaxed_in": "r²SCAN", "starting_structure": "a calculated one from the Alexandria database"}, "values": {"sites": {"Sc": {"Vzz_1e21_V_per_m2": -8.77, "asymmetry": 0.0, "Vzz_axis": "along c (towards a neighbouring C)", "isotope": "45Sc", "quadrupole_coupling_size_MHz": 46.7, "highest_NQR_line_MHz": 10.0}, "Ti": {"Vzz_1e21_V_per_m2": -12.7, "asymmetry": 0.05, "isotope": "49Ti", "quadrupole_coupling_size_MHz": 75.6, "highest_NQR_line_MHz": 16.2}, "Sn": {"Vzz_1e21_V_per_m2": 4.24, "asymmetry": 0.01}, "C": {"Vzz_1e21_V_per_m2": 0.86, "asymmetry": 0.36}}}, "ground_state": {"method": "r²SCAN", "program": "dft", "energy_above_hull_meV_per_atom": 84, "magnetic_order": "ferrimagnetic"}, "notes_on_the_results": {"notes": ["At Ti, Sn and C, a coarser mesh of k-points may change the gradient by up to a quarter, or by 0.04 × 10²¹ V/m² where it is small.", "The gradients are those of the magnetic state, whose order, uneven filling of the orbitals or slight distortion can give a site a gradient or an asymmetry that the structure's symmetry forbids. Where it makes a site's atoms differ, the largest is given. Vzz runs from −12.7 to −11.9 at Ti and from +0.77 to +0.86 at C. An NQR line leaves out the hyperfine field of that order, which would split it.", "The remaining notes are on the crystal's structure and ground state.", "DFT often gives a metal weak moments that the real one lacks, so this one's may not be real.", "In its magnetic order, a distortion strains the crystal by up to 0.3%, which is averaged out in the structure that is given."]}, "run_times": {"this_property": ["r²SCAN single point with electric field gradients, 2 runs (20 atoms, spin-polarised): 86 s (256 k-points) and 2.8 min (576 k-points) on 16 vCPUs (AMD EPYC)."]}}